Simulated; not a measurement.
{"formula": "ScInSe2", "space_group": "R3m", "property": "band gap", "method": {"name": "HSE06, without phonons or spin–orbit coupling, but for the values that name the coupling", "program": "dft"}, "notes": ["Coordinates of k are in the reciprocal axes of the conventional cell."], "values": {"band_gap_eV": 0.4, "gap_type": "indirect", "valence_top_at": "zone-boundary point k = (0, 0, 1.5)", "conduction_bottom_at": "zone-boundary point k = (0, 0.5, 1)", "least_direct_gap_eV": 1.75, "least_direct_gap_at": "zone-boundary point k = (0, 0, 1.5)", "band_gap_with_spin_orbit_eV": 0.37}, "structure": {"cell": {"a": 3.869, "c": 23.193}, "sites": [["Sc", "3a", 0, 0, 0], ["In", "3a", 0, 0, 0.168], ["Se", "3a", 0, 0, 0.3999], ["Se", "3a", 0, 0, 0.6007]], "relaxed_in": "r²SCAN+rVV10", "starting_structure": "a calculated one from the Alexandria database"}, "ground_state": {"method": "r²SCAN+rVV10", "program": "dft", "energy_above_hull_meV_per_atom": 45, "band_gap_eV": 0.07, "magnetic_order": "none"}, "notes_on_the_results": {"notes": ["The gap with spin–orbit coupling is HSE06's, less the 0.03 eV that the coupling takes from the gap in r²SCAN on this structure.", "The remaining notes are on the crystal's structure and ground state.", "Another structure of this formula, one built by analogy with a form of TlScSe₂, in space group R-3m, lies 10 meV per atom below the crystal."], "on_the_method": {"known_error": "In our tests on 27 semiconductors to which it gave under 1 eV, HSE06 missed the measured gap by 0.2 eV on average."}}, "run_times": {"this_property": ["HSE06 single point with band energies (4 atoms, 196 k-points, bands at 2 k-points): 33 s on 16 vCPUs (AMD EPYC).", "r²SCAN single point, 3 runs (4 atoms): from 5 s (100 k-points) to 23 s (2,646 k-points) on 4 vCPUs (AMD EPYC), summing to 34 s.", "r²SCAN single point with band energies, 3 runs (4 atoms, 256 k-points): from 6 s (bands at 19 k-points) to 16 s (bands at 151 k-points) on 4 vCPUs, summing to 31 s.", "r²SCAN+SOC single point with band energies (4 atoms, 196 k-points, with a search for the band edges): 21 s on 16 vCPUs (AMD EPYC).", "Together these used 19 vCPU-minutes.", "Of these, the runs added for a study of the band edges with spin–orbit coupling used 9.9 vCPU-minutes."]}}